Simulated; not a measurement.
{"formula": "Ni4FeS4", "space_group": "I-42m", "property": "optical response and colour of a metal", "method": {"name": "r²SCAN", "program": "dft", "known_error": "In our tests on 21 metals, its reflectance near 633 nm missed the measured one by 4 percentage points in the median, but by 19 to 28 in copper, TiN and AuAl₂, and in an earlier test by 38 in VN."}, "notes": ["The spectrum is that of independent particles, without local fields or spin–orbit coupling. The free electrons' damping isn't calculated, but taken as 0.1 eV. The transitions between bands are smeared by 0.1 eV, and their lifetimes, which would smooth peaks and dips, are left out.", "A reflectance is a flat surface's at normal incidence, and the colour is that of its mirror reflection in daylight. They and ε are means over polarisations. The film is free-standing and has that mean ε, and the sunlight is AM1.5G. The sphere is far smaller than the wavelength, and a value for a range is a mean over photon energy.", "These are the figures of the magnetic order that is given, and can change much with that order. The plasma energy and colour can be far off if the moments are false.", "The lowest plasmon is taken as the first energy at which ε₁ rises through zero with an ε₂ under 2, or under 5 if that zero is sharp. The strongest peak of energy loss can lie far higher. Over 8 eV ε₁ often grazes zero, so the plasmon can be many eV wide, and another zero could have counted. Its energy hasn't been tested against measurement.", "The remaining notes are on the crystal's structure and ground state.", "r²SCAN can give a metal moments that are too large, or that the real one lacks, and can choose the wrong order."], "values": {"unscreened_plasma_energy_of_free_electrons_eV": 2.98, "least_unscreened_plasma_energy_over_polarisations_eV": 2.87, "polarisation_of_plasmon_and_onset": "none, as they are those of the mean ε", "lowest_plasmon_eV": 21.44, "interband_onset_eV": null, "reflectance_percent": {"450 nm": 49, "550 nm": 57, "633 nm": 59, "650 nm": 59}, "permittivity_at_633_nm": {"ε1": -6.3, "ε2": 16}, "interband_ε2": {"0.5 eV": 41, "0.75 eV": 15, "1 eV": 14, "1.25 eV": 21, "1.5 eV": 26, "2 eV": 15, "3 eV": 5.2, "5 eV": 3.7}, "plasmonic_quality_−ε1/ε2_at_633_nm": 0.41, "colour_CIELAB": {"L*": 80, "a*": -1, "b*": 7, "C*": 7}, "sunlight_absorbed_by_an_opaque_piece_percent": 43, "daylight_through_a_10_nm_film_percent": 34, "width_of_hyperbolic_range_eV": 0.0, "absorption_of_a_small_sphere_in_water_um2_per_um3": {"400 to 700 nm": 31, "700 to 1350 nm": 6.4}, "mean_interband_ε2_from_800_to_2500_nm": 20}, "structure": {"cell": {"a": 5.131, "c": 10.215}, "sites": [["Ni", "4c", 0, 0.5, 0], ["Ni", "4e", 0, 0, 0.2513], ["Fe", "2a", 0, 0, 0], ["S", "8i", 0.2495, 0.2495, 0.3738]], "relaxed_in": "r²SCAN", "starting_structure": "a calculated one from the Open Quantum Materials Database"}, "ground_state": {"method": "r²SCAN", "program": "dft", "energy_above_hull_meV_per_atom": 56, "magnetic_order": "ferrimagnetic"}, "notes_on_the_results": {"notes": ["The free electrons' plasma energy is 2.98 eV (3.0 across c and 2.9 along c). The mean ε₁ first rises through zero at 1.04 eV, but with an ε₂ of 15 that is too damped to count as a plasmon. The lowest zero that is sharp, or has little loss, is the plasmon at 21.44 eV.", "Up to 8 eV, the mean ε₂ of the transitions between bands has local peaks of 26 at 1.5 eV and 6.8 at 6.1 eV. It is already over 1 at 0.3 eV, the lowest energy that is looked at, so no onset is given. A clear window, in which it stays under 1 just above the plasmon, is looked for only where the plasmon lies under 5 eV.", "Between 0.5 and 5 eV, a small sphere of it in water absorbs with its most prominent peak at 3.90 eV, where its cross-section for each volume is 68 μm² per μm³ and ε is −0.67 + 3.6i for the polarisation that absorbs most. The sphere's plasmon needs ε₁ near −3.5 and a small ε₂.", "From 3.92 eV to 4.10 eV, ε₁ is negative for one polarisation and positive for another, and that is the widest of several such stretches. But to count as hyperbolic it has to be larger in size than ε₂ in both, and no such range is 0.05 eV wide. Within that stretch it comes nearest at 4.00 eV, where ε is −0.41 + 2.8i across c and 0.26 + 3.1i along c."]}, "run_times": {"this_property": ["r²SCAN single point with independent-particle optics (9 atoms, 800 k-points, 400-point k-mesh for the optics, 125 bands, k·p interpolation between the k-points, spin-polarised): 65 s on 16 vCPUs (AMD EPYC)."]}}